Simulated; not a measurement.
{"formula": "Ba2CaBiO6", "space_group": "Fm-3m", "property": "plasma frequency and Fermi velocity", "method": {"name": "r²SCAN", "program": "The DFT code and BoltzTraP2 26.3.1", "known_error": "In our tests on 28 metals, its plasma frequencies missed the measured ones by 13% in the median and were mostly too high, most of all in the magnets Fe and FeSn, at 1.7 and 2.6 times the measured."}, "notes": ["BoltzTraP2 interpolated the bands from 286 irreducible k-points. The sums over the Fermi surface are at 300 K, without spin–orbit coupling. The plasma frequency is Drude's, unscreened. All electrons are taken to have one mean free path λ, which isn't calculated. Correlations that make electrons heavier are left out.", "These are the figures of the magnetic order that is given, and can change much with that order.", "The remaining notes are on the crystal's structure and ground state.", "r²SCAN can give a metal moments that are too large, or that the real one lacks, and can choose the wrong order."], "caution": "The crystal's structure or ground state is in some doubt; see the notes after the results.", "values": {"plasma_frequency_eV": 1.48, "rms_fermi_velocity_1e5_m_per_s": 1.39, "resistivity_times_mean_free_path_1e-16_ohm_m2": 34.5, "spin_polarisation_of_current_percent": -100}, "structure": {"cell": {"a": 8.654}, "sites": [["Ba", "8c", 0.25, 0.25, 0.25], ["Ca", "4a", 0, 0, 0], ["Bi", "4b", 0.5, 0.5, 0.5], ["O", "24e", 0.26, 0, 0]], "relaxed_in": "r²SCAN", "starting_structure": "a calculated one from the Open Quantum Materials Database"}, "ground_state": {"method": "r²SCAN", "program": "dft", "energy_above_hull_meV_per_atom": 78, "magnetic_order": "ferromagnetic"}, "notes_on_the_results": {"notes": ["The mean plasma frequency is 0.01 eV for the majority spin and 1.48 eV for the minority spin, which add in squares. In these sums the two spins have 0.00 and 0.70 states per eV and atom. With one relaxation time, the current's spin polarisation is 100%, in favour of the minority spin.", "The remaining notes are on the crystal's structure and ground state.", "The crystal's carriers and moments are those of holes in its anions' p bands. A functional without exact exchange spreads such holes too far, and so can a hybrid on the same symmetric structure. A real crystal would probably trap them, on single anions or in bonds between two, and not be a magnetic metal."]}, "run_times": {"this_property": ["r²SCAN single point with band energies (10 atoms, 8×8×8 k-mesh, bands at 29 k-points, spin-polarised): 19 s on 4 vCPUs (Intel Xeon).", "r²SCAN single point with band energies, 6 runs (10 atoms, 8×8×8 k-mesh, spin-polarised): from 10 s (bands at 56 k-points) to 46 s (bands at 320 k-points) on 16 vCPUs (Intel Xeon), summing to 2.5 min.", "BoltzTraP2, band interpolation and Boltzmann transport, 4 runs (10 atoms, 9 bands): from 4 s (29 irreducible k-points) to 7 s (286 irreducible k-points) on 4 vCPUs (AMD EPYC), summing to 21 s.", "Together these used 43 vCPU-minutes."]}}